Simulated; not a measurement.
{"formula": "YMgZr2", "space_group": "P4mm", "property": "plasma frequency and Fermi velocity", "method": {"name": "r²SCAN", "program": "The DFT code and BoltzTraP2 26.3.1", "known_error": "In our tests on 28 metals, its plasma frequencies missed the measured ones by 13% in the median and were mostly too high, most of all in the magnets Fe and FeSn, at 1.7 and 2.6 times the measured."}, "notes": ["BoltzTraP2 interpolated the bands from 480 irreducible k-points. The sums over the Fermi surface are at 300 K, without spin–orbit coupling. The plasma frequency is Drude's, unscreened. All electrons are taken to have one mean free path λ, which isn't calculated. Correlations that make electrons heavier are left out.", "These are the figures of the magnetic order that is given, and can change much with that order."], "caution": "The crystal's structure or ground state is in some doubt; see the notes after the results.", "structure": {"cell": {"a": 3.258, "c": 9.525}, "sites": [["Y", "1a", 0, 0, 0], ["Mg", "1b", 0.5, 0.5, 0.2657], ["Zr", "1a", 0, 0, 0.5075], ["Zr", "1b", 0.5, 0.5, 0.7336]], "relaxed_in": "r²SCAN", "starting_structure": "a calculated one from the Alexandria database"}, "values": {"plasma_frequency_eV": 3.03, "rms_fermi_velocity_1e5_m_per_s": 2.94, "resistivity_times_mean_free_path_1e-16_ohm_m2": 17.2, "lowest_plasma_frequency_eV": 2.37, "highest_plasma_frequency_eV": 3.31, "resistivity_times_mean_free_path_along_best_axis_1e-16_ohm_m2": 14.4, "resistivity_times_mean_free_path_along_worst_axis_1e-16_ohm_m2": 27.9, "spin_polarisation_of_current_percent": -13}, "ground_state": {"method": "r²SCAN", "program": "dft", "energy_above_hull_meV_per_atom": 103, "magnetic_order": "ferromagnetic", "kind_of_order_is_decided_in_this_method": false}, "notes_on_the_results": {"notes": ["The plasma frequency is 3.31 eV in the ab plane and 2.37 along c, with a root mean square of 3.03.", "The resistivity times λ is 14.4 × 10⁻¹⁶ Ω m² in the ab plane and 27.9 along c, with a harmonic mean of 17.2.", "The mean plasma frequency is 2.00 eV for the majority spin and 2.28 eV for the minority spin, which add in squares. In these sums the two spins have 0.46 and 0.57 states per eV and atom, with root-mean-square velocities of 2.90 and 2.97 × 10⁵ m/s. With one relaxation time, the current's spin polarisation is 13%, in favour of the minority spin.", "The remaining notes are on the crystal's structure and ground state.", "The magnetic order is undecided, since the lowest states are too close to rank with confidence. DFT often gives a metal weak moments that the real one lacks, so this one's may not be real."]}, "run_times": {"this_property": ["r²SCAN single point with band energies, 5 runs (4 atoms, 2,000 k-points, spin-polarised): from 19 s (bands at 84 k-points) to 24 s (bands at 320 k-points) on 16 vCPUs (AMD EPYC), summing to 1.8 min.", "BoltzTraP2, band interpolation and Boltzmann transport, 3 runs (4 atoms, 8 bands): from 5 s (84 irreducible k-points) to 5 s (480 irreducible k-points) on 4 vCPUs (AMD EPYC), summing to 15 s.", "Together these used 30 vCPU-minutes."]}}